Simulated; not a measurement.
{"step": "Ti(NH2)Cl2* → Ti(HCl)(NH)Cl*", "face": "TiN(100)", "about": "Part of a network of reactions for the thermal atomic layer deposition of TiN on itself. The slab was cut from the crystal at rev-vdW-DF2's lattice (a = 4.230 Å), and is 6.4 Å thick, with its lowest 50% of atoms held and N and Ti outermost. In rev-vdW-DF2 it had the lowest surface energy of 6 endings with the film's own formula, of 6 low-index faces that aren't polar, each in its smallest cell. In rev-vdW-DF2's tests of this slab with Cl, CO and an adatom, a finer k-mesh than the energies' moved an energy of adsorption by up to 0.03 eV (1.4%), a wider cell (where the site was the same) by 0.010 eV (0.5%), and more held layers by 0.12 eV (6.2%), where the percentages are of those energies' mean size. Its low work function can bring the program's warning of density in the vacuum, but 7.5 Å more vacuum moved the energies of NH₃, NH₂ and Br by under 0.001 eV (0.1% of their binding). Vibrations are taken on a rigid slab, so by the reduced mass the stretch of a bond to one of its N, other than H's, can be a quarter or more too low.", "method": "Plane-wave PAW DFT in our DFT code. rev-vdW-DF2 made the structures and vibrations, from starts that learned potentials proposed, and r²SCAN+rVV10, optB88-vdW and RPBE are single points on those structures. optB88-vdW is close kin to rev-vdW-DF2, so their agreement shows little, and RPBE has no dispersion, so it binds large fragments too weakly. A star marks what is adsorbed. Each fragment is alone in its cell on a clean face, where a film that grows is crowded and rough. Energies are electronic, with no zero-point energy unless they say so. The slab is Ti48N48, with its lowest 48 atoms held, in a cell of 1.07 nm² by 25 Å, with a dipole correction. Its k-mesh is 2×2 shifted for structures and 3×3 for energies, which are extrapolated from a Gaussian smearing of 0.2 eV. Each energy had a search for lower electronic states. rev-vdW-DF2's also tested for a magnet, and the other methods have spin only where it found one. Wavenumbers are with the slab held still, so by the reduced mass the stretch of a bond to one of its atoms is too low, by up to about half where that atom is much the lighter. Reactants and products are each at their lowest found, and apart, from runs that aren't among those timed here. Atoms count as bonded within 1.22 times the sum of their covalent radii plus 0.1 Å, and hollows of different stacking aren't told apart.", "search": "The learned potential PET-MAD began 36 scans and 80 guesses with the bonds half made, and refined the lowest, which it also tried at 24 other places. Another learned potential climbed from 32 copies of the lowest tops. DFT tried 1 of the lowest paths, and a lower one may exist. Moves between sites and conformers are taken to be faster than the step. One calculator jumped between all these structures, which is the likely cause of any warning on its trajectory's energy.", "known_errors": ["Against 15 barriers of small molecules on Ru, Rh, Ir and NiAl, derived from measurements (three are those of functionals that match molecular beams, one of them RPBE), the mean absolute error was 0.41 eV (46% of the mean size) in rev-vdW-DF2, 0.50 (55%) in r²SCAN+rVV10, 0.35 (39%) in optB88-vdW and 0.16 (18%) in RPBE. On average rev-vdW-DF2 put the 7 from the gas 0.56 eV (77%) too low, the 5 splittings on the surface 0.29 eV (31%) too low and the 3 recombinations 0.28 eV (22%) too high. In rev-vdW-DF2, 29 differences between them of over 0.2 eV (0.87 on average) were 58% off, and 86% had the right sign. So rev-vdW-DF2 missed our pass mark (0.2 eV and 25%, with differences under 50% off and 85% right in sign). RPBE met it. Trends between faces are barely tested. No measured case had a halogen, a precursor or a large ligand, or was on Mo or a silicide.", "In all 26 whole reactions that were checked against tabulated enthalpies (of metal halides, carbonyls and RuO₄), all four methods put the way from the gaseous precursor to the film too far uphill, by a mean 1.6 to 1.9 eV a molecule (47% to 57% of the mean size). Their spread doesn't show this error, and how it's shared among the steps is unknown.", "A random 162 steps were searched again on PET-MAD alone, about three times as hard and from another seed. In rev-vdW-DF2 its top was over 0.1 eV lower (about 14% of a typical barrier) in 24, and that much higher in 11. Only 10 of the lower ones were converged saddles that lead to the products, and those were at most 0.5 eV lower.", "As a test of the program alone, VASP made r²SCAN+rVV10 single points on the same structures for 1099 steps of smaller fragments without spin. Its barriers differed from our DFT code's by a mean 0.004 eV (0.6% of their mean size), and by at most 0.03."], "outcome": "The top is a saddle that was converged on DFT's forces, with a negative curvature along its mode. DFT relaxations from its two sides gave the structures before and after it. Those could stop at 0.05 eV/Å, so either may be a shelf and no true minimum.", "top_above_the_reactants_eV": {"rev-vdW-DF2": 2.59, "r²SCAN+rVV10": 2.65, "optB88-vdW": 2.58, "RPBE": 2.35, "range": "0.30 eV, 12% of their mean size (0.07 eV without RPBE)"}, "reaction_energy_eV": {"rev-vdW-DF2": 2.49, "r²SCAN+rVV10": 2.51, "optB88-vdW": 2.49, "RPBE": 2.25, "range": "0.26 eV, 11% of their mean size (0.02 eV without RPBE)", "signs": "agree"}, "rates": {"about": "By transition-state theory, at kT/h over the highest in free energy of the top and the two sides, with no tunnelling, diffusion or count of equivalent paths. Where two fragments meet, a constant is per site, and is to be multiplied by both coverages. The adsorbate's atoms vibrate harmonically on a rigid slab, with imaginary modes and those under 50 cm⁻¹ raised to that, which understates the entropy of what is loosely bound.", "°C": [200, 300, 400], "forward": {"rev-vdW-DF2_zero_point_change_to_the_top_eV": -0.16, "rev-vdW-DF2_prefactor_over_the_top_at_300_°C_per_s": "6.0e+13", "log10_rate_constant_per_s": {"rev-vdW-DF2": [-12.2, -7.6, -4.3], "r²SCAN+rVV10": [-12.9, -8.1, -4.8], "optB88-vdW": [-12.1, -7.5, -4.3], "RPBE": [-9.6, -5.5, -2.5], "range": [3.3, 2.6, 2.3], "range_without_RPBE": [0.8, 0.6, 0.5]}}, "backward": {"rev-vdW-DF2_zero_point_change_to_the_top_eV": -0.01, "rev-vdW-DF2_prefactor_over_the_top_at_300_°C_per_s": "8.6e+12", "log10_rate_constant_per_s": {"rev-vdW-DF2": [11.9, 12.1, 12.3], "r²SCAN+rVV10": [11.4, 11.7, 11.9], "optB88-vdW": [12.0, 12.2, 12.3], "RPBE": [11.9, 12.1, 12.3], "range": [0.6, 0.5, 0.4], "range_without_RPBE": [0.6, 0.5, 0.4]}}}, "in_rev-vdW-DF2": {"apart": {"Ti(NH2)Cl2*": "Ti to 1 N and 4 Ti; Cl to 1 Ti (×2); N to 1 Ti", "Ti(HCl)(NH)Cl*": "Ti to 1 N and 4 Ti; Cl to 1 Ti; N to 1 Ti"}, "along_the_path": {"before": {"eV_against_the_top_on_the_structures_mesh": -2.55, "parting_N4–H5_Å": 1.02, "forming_Cl2–H5_Å": 3.01, "bonded": "Ti to 1 N and 4 Ti; Cl to 1 Ti (×2); N to 1 Ti"}, "top": {"eV_against_the_top_on_the_structures_mesh": 0.0, "parting_N4–H5_Å": 3.19, "forming_Cl2–H5_Å": 1.3, "bonded": "Ti to 1 N and 4 Ti; Cl to 1 Ti; N to 1 Ti"}, "after": {"eV_against_the_top_on_the_structures_mesh": -0.1, "parting_N4–H5_Å": 4.09, "forming_Cl2–H5_Å": 1.36, "bonded": "Ti to 1 N and 4 Ti; Cl to 1 Ti; N to 1 Ti"}}, "at_the_top": {"bonds_to_the_slab_Å": {"Ti1–N(s)": [1.94], "Ti1–Ti(s)": [2.83, 2.84, 3.07, 3.23], "Cl3–Ti(s)": [2.65], "N4–Ti(s)": [2.08]}, "own_bonds_Å": {"Ti1–Cl2": 2.7, "Ti1–Cl3": 2.38, "Ti1–N4": 1.83, "Cl2–H5": 1.3, "N4–H6": 1.02}, "bader_charge_e": -0.27, "bader_charges_e": {"Ti1": 1.47, "Cl2": -0.31, "Cl3": -0.72, "N4": -1.33, "H5": 0.28, "H6": 0.34}, "work_function_eV": {"clean": 3.17, "with_it": 3.18}, "d_band_centre_of_the_bonded_atoms_when_clean_eV": 0.79, "moment_of_the_cell_μB": 0.37, "largest_move_of_a_slab_atom_Å": 0.23, "wavenumbers_cm-1": "211i 34 49 78 91 131 133 154 171 266 320 346 411 445 572 720 2635 3430", "structure_Å": "Ti1 0.00 0.00 1.96; Cl2 1.99 0.31 3.75; Cl3 -0.78 2.15 2.59; N4 0.05 -1.82 2.12; H5 1.74 -0.68 4.57; H6 -0.10 -2.66 2.69; Ti(s) 0.15 -2.09 0.06; Ti(s) -0.72 2.20 -0.06; Ti(s) 1.89 0.48 -0.10; Ti(s) -2.44 -0.39 -0.13; N(s) -0.27 0.05 0.04"}}, "run_times": ["a search for a fragment's poses with the learned potential PET-MAD (102 atoms): 321 s on 16 vCPUs (AMD EPYC).", "a search for a step's saddles with the learned potential PET-MAD (102 atoms): 4,816 s on 16 vCPUs (Intel Xeon).", "rev-vdW-DF2 search for a saddle and its ends in our DFT code, with the learned potential PET-MAD choosing the steps (102 atoms): 2,656 s on 16 vCPUs (Intel Xeon).", "rev-vdW-DF2 relaxation of a slab in our DFT code (96 atoms): 72 s on 16 vCPUs (Intel Xeon).", "rev-vdW-DF2 single point on a slab in our DFT code, with a search for lower electronic states, 2 runs (96 atoms): 53 to 339 s each on 16 vCPUs (AMD EPYC, Intel Xeon).", "r²SCAN+rVV10 single point on a slab in our DFT code, with a search for lower electronic states (96 atoms): 141 s on 16 vCPUs (AMD EPYC).", "optB88-vdW single point on a slab in our DFT code, with a search for lower electronic states (96 atoms): 53 s on 16 vCPUs (AMD EPYC).", "RPBE single point on a slab in our DFT code, with a search for lower electronic states (96 atoms): 125 s on 16 vCPUs (Intel Xeon).", "searches for saddles and their ends with a learned potential, and not DFT (102 atoms): 60 s on one shared H100.", "rev-vdW-DF2 single point on a slab in our DFT code, with a search for lower electronic states (102 atoms): 391 s on 32 vCPUs (AMD EPYC).", "r²SCAN+rVV10 single point on a slab in our DFT code, with a search for lower electronic states (102 atoms): 1,290 s on 32 vCPUs (AMD EPYC).", "optB88-vdW single point on a slab in our DFT code, with a search for lower electronic states (102 atoms): 218 s on 32 vCPUs (AMD EPYC).", "RPBE single point on a slab in our DFT code, with a search for lower electronic states (102 atoms): 160 s on 32 vCPUs (AMD EPYC).", "rev-vdW-DF2 force constants of an adsorbate by finite differences in our DFT code (102 atoms): 1,139 s on 16 vCPUs (AMD EPYC)."]}